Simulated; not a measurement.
{"formula": "RuSi4P4", "space_group": "P1", "property": "surface energy and band edges", "of": {"face": "(1 0 0)", "terminations": ["half a plane of Si, with P at 0.42 Å beneath it as cut", "half a plane of Si, with P at 0.22 Å beneath it as cut"]}, "method": {"name": "r²SCAN on a slab", "program": "dft"}, "notes": ["The cut leaves half of one plane on each side, and a face that ends in a whole plane can have very different values.", "The cut breaks 10.1 Si–P (2.31 to 2.32 Å), 2.9 Ru–P (2.42 Å) and 1.4 Ru–Si (2.37 Å) bonds per nm², for the two new faces together.", "The slab's two sides differ, so its energy and stress are their means, and any pair of numbers is in the order of the terminations.", "The slab is bare and stoichiometric. A learned potential (PET-OMat) chose its cut.", "The remaining notes are on the crystal's structure and ground state.", "The gap in r²SCAN is typically 20 to 30% too narrow, by our tests."], "caution": "Some of these results are doubtful; see the notes after them.", "values": {"mean_surface_energy_J_per_m2": null, "ionisation_energy_eV": null, "electron_affinity_eV": null}, "structure": {"cell": {"a": 4.952, "b": 5.652, "c": 6.181, "alpha": 85.5, "beta": 68.24, "gamma": 70.65}, "sites": [["Ru", "1a", 0, 0, 0], ["Si", "1a", 0.2375, 0.3455, 0.4333], ["Si", "1a", 0.3599, 0.5967, 0.8812], ["Si", "1a", 0.6713, 0.777, 0.2267], ["Si", "1a", 0.845, 0.974, 0.6902], ["P", "1a", 0.1609, 0.0181, 0.3199], ["P", "1a", 0.3425, 0.2297, 0.7592], ["P", "1a", 0.6209, 0.4132, 0.1237], ["P", "1a", 0.7677, 0.6447, 0.5643]], "relaxed_in": "r²SCAN", "starting_structure": "a calculated one from the Materials Project", "slab": {"atoms": 90, "thickness_A": 21.7, "surface_cell": {"a": 6.18, "b": 11.3, "gamma": 94.5}}}, "ground_state": {"method": "r²SCAN", "program": "dft", "energy_above_hull_meV_per_atom": 0, "magnetic_order": "none"}, "notes_on_the_results": {"notes": ["As cut, the slab has an electric field inside, from a polar cut or from charge that passes between its sides, and it wasn't relaxed. Another termination of this face needn't have one. Such a field tilts a slab's levels, and makes its energy depend on its thickness. So its figures are unreliable, and none is given as a value."], "on_the_method": {"known_error": "None applies, since it gives no value."}}, "run_times": {"this_property": ["The learned potential PET-OMat, first guess at the structure, which DFT may not use (9 atoms): 14 s on 4 vCPUs (AMD EPYC).", "The learned potential PET-OMat, screening and relaxations of candidate slabs, 6 runs (at most 128 atoms): from 60 s (1 face) to 5.1 min (16 faces) on 16 vCPUs (AMD EPYC), summing to 11 min.", "r²SCAN single point, 45 runs: from 7 s (18 atoms, 60 k-points) to 4.2 min (90 atoms, 50 k-points, cell with vacuum) on 16 vCPUs (AMD EPYC), summing to 61 min.", "r²SCAN single point, 10 runs: from 10 s (9 atoms, 108 k-points) to 19 s (18 atoms, 48 k-points) on 4 vCPUs (AMD EPYC), summing to 2.3 min.", "r²SCAN relaxation in a fixed cell, 9 runs (cell with vacuum): from 18 s (27 atoms, 9 k-points, 10 steps) to 3.2 min (90 atoms, 21 k-points, 9 steps) on 16 vCPUs (AMD EPYC), summing to 13 min.", "HSE06 single point with band energies (9 atoms, 75 k-points, bands at 9 k-points): 15 s on 16 vCPUs (AMD EPYC).", "r²SCAN single point with band energies, 2 runs (9 atoms, bands at 1 k-point): 7 s (60 k-points) and 8 s (75 k-points) on 4 vCPUs (AMD EPYC).", "r²SCAN single point with band energies (90 atoms, 50 k-points, bands at 22 k-points, cell with vacuum): 5.4 min on 16 vCPUs (AMD EPYC).", "HSE06 single point, 3 runs (cell with vacuum): from 9.2 min (27 atoms, 16 k-points) to 35 min (54 atoms, 8 k-points) on 16 vCPUs (AMD EPYC), summing to 70 min.", "Together these used 43 vCPU-hours.", "These runs were for 12 cuts of its faces together."]}}